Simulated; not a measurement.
{"formula": "PdGeS3", "space_group": "C2/m", "property": "relaxed structure and formation energy", "method": {"name": "r²SCAN+rVV10", "program": "dft", "known_error": "On crystals of molecules or chains in our tests, it missed measured formation enthalpies by 0.07 eV per atom and volumes by 3% on average. Its competing phases and elements may have used any of our builds. Put on one zero, their energies agreed within 0.13 meV per atom in nine of ten, but about one magnetic run in fifty ended in another state."}, "notes": ["A learned potential took the relaxation's first steps, and DFT finished it. No distortion of lower symmetry was looked for, except any that an order of spins or orbitals brings, so the crystal may be unstable against one.", "The hull is built from a list of measured and predicted phases of these elements, in the same method. Most of those were relaxed by a learned potential and then loosely by DFT, which in a few left the potential's cell as it was.", "In our tests the cohesive energies of 22 transition metals missed by 0.4 eV per atom on average, and a compound carries its elements' errors in proportion.", "A label such as S1 counts that element's sites, in the structure's order.", "Our list of phases has no other structure of this formula, so none was compared.", "The gap in r²SCAN+rVV10 is typically 20 to 30% too narrow, by our tests."], "values": {"formation_energy_eV_per_atom": -0.429, "energy_above_hull_meV_per_atom": 0, "cohesive_energy_eV_per_atom": 3.98, "band_gap_eV": 1.33, "gap_is_direct": false, "least_direct_gap_eV": 1.67, "density_g_per_cm3": 4.27, "volume_Å3_per_atom": 21.4, "magnetic_order": "none", "dimensions_of_bonding": 1, "is_polar": false, "nearest_neighbours_Å": {"Ge–S": 2.23, "Pd–S": 2.33}, "neighbours": {"Pd": "4 S (2 at 2.33 and 2 at 2.34 Å) [PdS₄ square, angles 84 to 96°]", "Ge": "4 S (3 at 2.23 and 1 at 2.24 Å) [GeS₄ tetrahedron, angles 102 to 117°]", "S1": "2 Ge at 2.23 Å (102° apart)", "S2": "1 Ge at 2.24 Å and 2 Pd at 2.34 Å", "S3": "1 Ge at 2.23 Å and 2 Pd at 2.33 Å"}, "shortest_distances_of_other_pairs_Å": {"Pd–Pd": 3.4, "Ge–Ge": 3.46, "Pd–Ge": 3.63}, "lowest_mixture_of_other_formulas": [{"formula": "GeS2", "space_group": "I-42d", "share_of_atoms": 0.6, "formation_energy_eV_per_atom": -0.399, "structure_is_from": "the Materials Project"}, {"formula": "PdS", "space_group": "P4_2/m", "share_of_atoms": 0.4, "formation_energy_eV_per_atom": -0.469, "structure_is_from": "the Materials Project"}], "energy_above_that_mixture_meV_per_atom": -1}, "measured": ["Measured on PdGeS3 (monoclinic): density 4.298 g/cm³ (X-ray density)."], "structure": {"cell": {"a": 14.185, "b": 3.462, "c": 9.102, "beta": 106.76}, "sites": [["Pd", "4i", 0.1137, 0, 0.4724], ["Ge", "4i", 0.4145, 0, 0.1917], ["S", "4i", 0.1289, 0, 0.9679], ["S", "4i", 0.3227, 0, 0.3543], ["S", "4i", 0.4221, 0, 0.7073]], "relaxed_in": "r²SCAN+rVV10", "before_relaxation": {"source": "a calculated one from the Materials Project", "space_group": "C2/m", "cell": {"a": 14.761, "b": 3.472, "c": 9.321, "beta": 107.21}, "sites": [["Pd", "4i", 0.11, 0, 0.4709], ["Ge", "4i", 0.4159, 0, 0.1993], ["S", "4i", 0.1275, 0, 0.9564], ["S", "4i", 0.3289, 0, 0.3595], ["S", "4i", 0.4261, 0, 0.705]]}}, "notes_on_the_results": {"notes": ["Through its 4 S, Pd shares edges with 2 Pd, and corners with 4 Ge. Through its 4 S, Ge shares corners with 4 Pd and 2 Ge (Ge–S–Ge 102°).", "The strongest bonds, judged by their lengths, form chains, and the shortest contact between those is Pd–S at 3.43 Å.", "The formation energy is relative to fcc Pd (ferromagnetic in r²SCAN+rVV10, unlike the real metal; the moments lower that metal by about 10 meV per Pd atom), diamond Ge and orthorhombic S₈.", "No moments survive from a start with parallel spins.", "The band gap is indirect, from a point near k = (0.23, 0, 0.43) to a point near k = (0.08, 0.23, 0.48). The least direct gap lies at a point near k = (0.08, 0.2, −0.51). Here k is in the reciprocal axes of the conventional cell."]}, "run_times": {"relaxation_and_ground_state": ["r²SCAN+rVV10 single point (10 atoms, 60 k-points, spin-polarised): 15 s on 4 vCPUs (AMD EPYC).", "r²SCAN+rVV10 relaxation, 2 runs (10 atoms): 7 s (225 k-points, 2 steps) and 11 s (60 k-points, 9 steps) on 16 vCPUs (AMD EPYC).", "r²SCAN+rVV10 single point with band energies, 3 runs (10 atoms, 60 k-points): from 6 s (bands at 104 k-points) to 8 s (bands at 57 k-points) on 16 vCPUs (AMD EPYC), summing to 20 s.", "Together these used 11 vCPU-minutes."]}}